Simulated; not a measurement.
{"formula": "CaRu2GaP", "space_group": "I4mm", "property": "relaxed structure and formation energy", "method": {"name": "r²SCAN", "program": "dft", "known_error": "On compounds other than oxides and halides in our tests, it missed measured formation enthalpies by 0.06 eV per atom and volumes by 1.6% on average. Its competing phases and elements may have used one too. Put on one zero, their energies agreed within 0.13 meV per atom in nine of ten, but about one magnetic run in fifty ended in another state."}, "notes": ["A learned potential took the relaxation's first steps, and DFT finished it. No distortion of lower symmetry was looked for, except any that an order of spins or orbitals brings, so the crystal may be unstable against one.", "The hull is built from a list of measured and predicted phases of these elements, in the same method. Most of those were relaxed by a learned potential and then loosely by DFT, which in a few left the potential's cell as it was.", "In our tests the cohesive energies of 22 transition metals missed by 0.4 eV per atom on average, and a compound carries its elements' errors in proportion.", "The states at the Fermi level are averaged over about 0.1 eV.", "Our list of phases has no other structure of this formula, so none was compared."], "structure": {"cell": {"a": 4.195, "c": 9.677}, "sites": [["Ca", "2a", 0, 0, 0], ["Ru", "4b", 0, 0.5, 0.2452], ["Ga", "2a", 0, 0, 0.3794], ["P", "2a", 0, 0, 0.6489]], "relaxed_in": "r²SCAN", "before_relaxation": {"source": "a guess, made by putting other elements into another crystal's structure, and relaxing or resizing it with learned potentials", "space_group": "I4mm", "cell": {"a": 4.174, "c": 9.76}, "sites": [["Ca", "2a", 0, 0, 0], ["Ru", "4b", 0, 0.5, 0.2408], ["Ga", "2a", 0, 0, 0.3755], ["P", "2a", 0, 0, 0.6406]]}}, "values": {"formation_energy_eV_per_atom": -0.758, "energy_above_hull_meV_per_atom": 0, "cohesive_energy_eV_per_atom": 4.94, "band_gap_eV": 0.0, "states_at_fermi_level_per_eV_per_atom": 0.34, "unenhanced_sommerfeld_coefficient_mJ_per_K2_per_mol_of_atoms": 0.8, "density_g_per_cm3": 6.69, "volume_Å3_per_atom": 17.03, "magnetic_order": "none", "dimensions_of_bonding": 3, "is_polar": true, "nearest_neighbours_Å": {"Ru–P": 2.3, "Ru–Ga": 2.47, "Ca–Ru": 3.17}, "neighbours": {"Ca": "8 Ru (4 at 3.17 and 4 at 3.24 Å), 4 Ga at 3.19 Å and 5 P (4 at 3.30 and 1 at 3.40 Å)", "Ru": "2 P at 2.30 Å, 2 Ga at 2.47 Å, 4 Ru at 2.97 Å and 4 Ca (2 at 3.17 and 2 at 3.24 Å)", "Ga": "4 Ru at 2.47 Å, 1 P at 2.61 Å and 4 Ca at 3.19 Å", "P": "4 Ru at 2.30 Å, 1 Ga at 2.61 Å and 5 Ca (4 at 3.30 and 1 at 3.40 Å)"}, "lowest_mixture_of_other_formulas": [{"formula": "CaRu2P2", "space_group": "I4/mmm", "share_of_atoms": 0.361, "formation_energy_eV_per_atom": -1.028, "structure_is_from": "the Materials Project"}, {"formula": "Ca2Ru5Ga9", "space_group": "I4/mmm", "share_of_atoms": 0.356, "formation_energy_eV_per_atom": -0.472, "structure_is_by_analogy": true}, {"formula": "Ru", "share_of_atoms": 0.144}, {"formula": "Ca3P2", "space_group": "C2/m", "share_of_atoms": 0.139, "formation_energy_eV_per_atom": -1.334, "structure_is_from": "OQMD"}], "energy_above_that_mixture_meV_per_atom": -34}, "notes_on_the_results": {"notes": ["Through its 5 P, Ca shares edges with 4 Ca, and corners with 12 Ca (Ca–P–Ca 116 to 128°). That count leaves out Ru and Ga.", "The formation energy is relative to fcc Ca, hcp Ru, α-Ga and black P (measured enthalpies usually start from red P or else from white P, which lies higher).", "The relaxed crystal is itself among the listed phases, one built by analogy with a form of CaRu₂SiP.", "No lower state came from starting with parallel spins."]}, "run_times": {"relaxation_and_ground_state": ["The learned potential PET-MAD, first guess at the structure, which DFT may not use (5 atoms): 13 s on 4 vCPUs (AMD EPYC).", "r²SCAN single point, 5 runs (5 atoms): from 7 s (400 k-points, light settings) to 13 s (1,125 k-points) on 4 vCPUs (AMD EPYC), summing to 53 s.", "r²SCAN relaxation (5 atoms, 512 k-points, 6 steps): 22 s on 4 vCPUs (AMD EPYC).", "r²SCAN single point with band energies (5 atoms, 512 k-points, bands at 284 k-points): 33 s on 4 vCPUs (AMD EPYC).", "Together these used 8.1 vCPU-minutes."]}}